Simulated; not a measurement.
{"what": "The least recoil energy that knocks InCl off a surface, as in sputtering and in the ion step of plasma atomic layer etching", "surface": "a rearranged form of amorphous InGaZnO₄ with OH, then modified (OH replaced by Cl: 6 in the cell, or 5.2 per nm²)", "kick": "It's given to the group InCl, led by its In, along the outward normal. All its atoms get the same velocity, whereas a real collision usually hits one. Of a recoil of the In alone, only 76% would be the motion of the group as a whole, so its threshold could be quite different.", "series": "Other records change the material, its ending, the modifier, its coverage, the kicked atoms or the angle.", "method": "Born–Oppenheimer molecular dynamics in plane-wave PAW DFT, with r²SCAN in VASP, a cutoff of 400 eV and no dipole correction. It has Γ alone, Gaussian smearing of 0.08 eV, whose free energy it follows, and the PAW files Cl, Ga_d, H, In_d, O and Zn.", "search": "The kicked atoms are given one common velocity, and the rest start still, at 0 K. Velocity Verlet moves them on VASP's forces, with no thermostat and a time step that keeps each move under about 0.1 Å. As bonds stretch, the electrons are solved again from spin-polarised starts, and a lower state is taken. A trial near the threshold then goes back to about where that state became the lower. The energy that it still gains is added to the outward motion of the kicked atoms and their ligands. A trial ends once the leading atom has turned back, or has come clear, with whatever it carries, by 2.5 Å more than the covalent radii's sum and at least 4 Å, or by 0.8 Å less once it's over the whole slab and pulled by under 0.2 eV/Å. One that does neither in 1.6 ps or 700 steps, or that nears the slab's next image, counts as not leaving. One that is clear counts as leaving if it has energy to spare. That is its kinetic energy along the normal, less the binding that remains and the numerical drift of the total energy, of which a hot molecule, or one with atoms that weren't kicked, is charged only its rise's share. The binding comes from the slab and the fragment calculated apart, each neutral and as it stands. Kicks are tried until one that takes it off and one that doesn't lie within 6%. That assumes that a stronger kick never does less, which can fail where the atom runs into others or can take them with it. Where that seemed likely, a weaker kick was tried too.", "limits": "This is one site and one direction, and counts only the first flight. What leaves is taken to be neutral, and the electrons stay in their lowest state that was found. Their total spin is free to change, which a real flight may be too quick for, and would then cost more. There are no vibrations, which would spread the threshold, and no spin–orbit coupling, which would lower it for a heavy open-shell atom. It isn't the ion energy at which sputtering begins, since an ion passes on only part of its energy, and that has to be turned outwards.", "check_against_measurements": "Three thresholds in r²SCAN were checked against electron-beam damage. A threshold's largest part is the energy to free an atom, which was checked by 24 elements' cohesive energies, without zero-point or spin–orbit terms. In r²SCAN those are a mean of 0.36 eV (6%) off, and the differences between elements 0.51 eV (25%), of which 94% have the right sign. The three thresholds meet the marks that were set beforehand, and those differences miss theirs, of 20%. Neither check has a surface of this sort, so it's unchecked.", "slab": "Ga₁₂In₁₂Zn₁₂Cl₆H₈O₄₉, over 116 Å². The slab was cut from a glass that the learned potential PET-MAD-S 1.6 quenched from the melt, and that r²SCAN+rVV10 relaxed to zero stress. Its lower part is held, and carries three split water molecules. That potential placed the water, and annealed the slab, and r²SCAN+rVV10 then chose among several forms. This is one patch of 1.2 nm² of one glass, whose sites differ from each other and from other patches'. All that, and any count in its name, describes the surface as it was first made. A further search with nothing added, on learned potentials and then in DFT, found a rearranged form, which is the start here. Its energy against the first, in eV a cell, is -0.44 in r²SCAN+rVV10, -0.20 in RPBE and -0.43 in rev-vdW-DF2. Back bonds broken: 3 Ga–O, 2 In–O and 1 Zn–O. New ones: 2 In–O, 1 Ga–O and 1 Zn–O. A real surface needn't have this form. The modified layer is the lowest, in r²SCAN+rVV10 in our DFT code, of those that learned potentials proposed after 6,696 trial structures. A plasma leaves a layer that is less ordered, and often thicker. Its lattice is r²SCAN+rVV10's, from our DFT code. Its free atoms were relaxed in r²SCAN in VASP, to a largest force of 0.03 eV/Å.", "threshold_in_r²SCAN": {"eV": 12.3, "between_eV": [11.96, 12.62], "found": "as the middle of those two kicks, to within 2.7%", "the_In_leaves_just_above_it_as": "InCl(OH)"}, "the_kicked_atoms": {"about": "In r²SCAN, before the kick. Bonds are judged by distance, up to 1.25 times the covalent radii's sum, but none is counted between a compound's cations, and only one for an H on a non-metal. Bader's charges scatter by about 0.1 e between like atoms.", "kicked_mass_Da": 150.3, "depth_of_the_In_under_the_highest_atom_Å": 1.8, "bonds_to_the_rest_Å": {"In–O": [2.07, 2.08, 2.25, 2.58], "In–Cl": [2.65]}, "bonds_within_the_group_Å": {"In–Cl": [2.37]}, "in_the_way": "Going straight, a kicked In would pass 1.86 Å from O 90. They're 2.08 Å apart at rest, and their covalent radii sum to 2.08. That atom is carried off too.", "Bader_charges_e": {"the_kicked_In": 1.85, "the_whole_group": 1.23, "mean_of_the_atoms_that_hold_it": {"Cl": -0.57, "O": -1.28}}, "the_slab's_gap_on_these_k_points_eV": 2.22}, "frozen_removal_energy": {"about": "The energy to take the kicked atoms far away with every atom frozen, theirs and the slab's, as single points on the r²SCAN structure. The slab and the free atoms are each neutral, and each the lowest that a few starting spins led to. The other methods start from r²SCAN's electronic states, and only rVV10 has long-range dispersion. Nothing relaxes, so it's more than a desorption energy.", "eV": {"r²SCAN": 7.47, "r²SCAN+rVV10": 7.86, "PBEsol": 7.15, "RPBE": 5.46, "HSE06": 7.5}, "the_methods": "agree that it costs energy", "spread_eV": 2.4, "spread_%_of_r²SCAN's": 32.1, "moments_in_r²SCAN_μB": {"free InCl": 0, "the slab that is left": 2.0}}, "trials_in_r²SCAN": [{"kick_eV": 10.76, "outcome": "the In turned back", "after_fs": 987, "steps_calculated": 696, "highest_rise_of_the_group's_centre_Å": 3.8, "drift_of_the_total_energy_%_of_the_kick": 14.3}, {"kick_eV": 11.96, "outcome": "InCl₂OZn(OH) hadn't come clear when the time ran out, though any bonds to the slab were stretched far or broken", "after_fs": 1042, "steps_calculated": 701, "highest_rise_of_the_group's_centre_Å": 6.52, "drift_of_the_total_energy_%_of_the_kick": 12.7}, {"kick_eV": 12.62, "outcome": "InCl(OH) leaves", "after_fs": 234, "steps_calculated": 174, "highest_rise_of_the_group's_centre_Å": 4.61, "kinetic_energy_along_the_normal_eV": 0.91, "binding_that_remains_eV": 0.21, "spare_eV": 0.66, "gained_by_changes_of_spin_state_eV": 0.04, "drift_of_the_total_energy_%_of_the_kick": 1.1}, {"kick_eV": 12.68, "outcome": "InCl(OH) leaves", "after_fs": 219, "steps_calculated": 166, "highest_rise_of_the_group's_centre_Å": 4.53, "kinetic_energy_along_the_normal_eV": 1.15, "binding_that_remains_eV": 0.24, "spare_eV": 0.87, "gained_by_changes_of_spin_state_eV": 0.04, "drift_of_the_total_energy_%_of_the_kick": 1.1}, {"kick_eV": 13.45, "outcome": "InCl(OH) leaves", "after_fs": 160, "steps_calculated": 134, "highest_rise_of_the_group's_centre_Å": 4.28, "kinetic_energy_along_the_normal_eV": 2.95, "binding_that_remains_eV": 0.26, "spare_eV": 2.66, "gained_by_changes_of_spin_state_eV": 0.06, "drift_of_the_total_energy_%_of_the_kick": 0.5}], "the_slowest_flight_that_left": {"about": "In r²SCAN, after the kick of 12.62 eV. The rise, the kinetic energy and the pull are along the normal, for the centre of mass of the kicked atoms with any ligands that hung on them, less any that have broken away. Their moment is that within the PAW spheres, which hold only part of it.", "columns": ["fs", "rise_Å", "kinetic_energy_eV", "the_cell's_potential_energy_eV", "pull_back_eV_per_Å", "moment_μB"], "rows": [[13.3, 0.52, 11.32, 1.1, 3.63, 0.0], [26.8, 1.02, 9.63, 2.17, 3.16, 0.0], [41.8, 1.52, 8.03, 3.38, 3.27, 0.0], [58.3, 2.02, 6.23, 4.32, 3.91, 0.0], [77.8, 2.53, 4.26, 5.59, 3.79, 0.0], [101.8, 3.02, 2.55, 7.17, 2.93, 0.23], [133.3, 3.51, 1.34, 8.67, 1.92, 0.34], [176.8, 4.0, 0.81, 9.29, 0.59, 0.42], [224.8, 4.5, 1.01, 9.23, -0.83, 0.44]], "hardest_pull_eV_per_Å": 4.0, "at_a_rise_of_Å": 2.15, "as_InCl(OH)_comes_clear": {"angle_from_the_normal_deg": 12, "kinetic_energy_of_its_sideways_motion_eV": 0.04, "kinetic_energy_of_its_rotation_and_vibration_eV": 0.63, "kinetic_energy_of_the_slab_eV": 2.01, "largest_move_of_an_atom_of_the_slab_Å": 2.09}}, "tests_of_the_method": {"The frozen removal energy in r²SCAN on a shifted 2×2 mesh": {"eV": 7.49, "difference_eV": 0.02, "difference_%": 0.3}}, "structure": {"about": "In Å, with atoms counted from 0.", "cell": [[10.829, 0.0, 0.0], [0.318, 10.751, 0.0], [0.0, 0.0, 26.0]], "symbols": ["O", "O", "Zn", "Zn", "O", "In", "In", "O", "O", "O", "Zn", "O", "O", "In", "Ga", "Ga", "O", "O", "O", "O", "O", "Zn", "O", "In", "In", "O", "O", "O", "O", "In", "O", "In", "Zn", "O", "Ga", "Zn", "In", "O", "Zn", "O", "O", "H", "H", "O", "H", "H", "O", "H", "H", "In", "O", "O", "O", "O", "Ga", "O", "O", "Zn", "O", "O", "Ga", "O", "O", "O", "O", "Ga", "Ga", "In", "Zn", "Zn", "In", "In", "Ga", "O", "O", "O", "Ga", "O", "O", "Zn", "O", "Zn", "O", "O", "O", "O", "Ga", "Ga", "Ga", "O", "O", "H", "Cl", "Cl", "Cl", "Cl", "Cl", "Cl", "H"], "positions": [[8.868, 9.608, 3.05], [4.489, 2.702, 5.114], [3.717, 7.121, 3.902], [6.086, 3.032, 4.03], [6.423, 4.947, 3.963], [3.377, 4.463, 5.578], [2.622, 1.39, 5.402], [1.716, 3.176, 5.243], [3.888, 10.652, 4.162], [0.259, 7.92, 5.051], [0.766, 6.134, 4.088], [2.601, 5.678, 4.016], [10.501, 5.272, 5.447], [7.698, 0.346, 4.124], [4.83, 9.322, 5.173], [9.493, 8.29, 4.071], [5.386, 7.717, 4.442], [3.435, 8.628, 6.243], [8.09, 4.944, 6.619], [6.345, 10.305, 5.376], [8.415, 7.617, 5.45], [1.709, 9.127, 5.236], [9.246, 10.39, 5.787], [6.727, 6.307, 5.645], [10.23, 7.105, 6.838], [7.258, 2.042, 5.269], [2.184, 5.177, 7.183], [3.678, 0.929, 7.12], [9.913, 2.411, 6.734], [0.573, 3.853, 6.89], [4.987, 5.459, 6.582], [7.68, 9.351, 6.783], [4.381, 7.154, 7.381], [0.994, 0.127, 5.881], [10.218, 0.599, 6.681], [8.079, 2.971, 6.749], [5.629, 1.426, 6.6], [6.286, 7.765, 7.385], [2.419, 8.978, 7.968], [6.467, 2.804, 7.964], [10.09, 6.826, 2.95], [9.985, 6.903, 2.0], [9.552, 5.044, 5.396], [6.706, 1.677, 2.732], [6.159, 1.301, 2.038], [6.772, 5.285, 3.134], [2.513, 8.651, 3.381], [1.832, 8.44, 2.737], [3.297, 10.146, 3.561], [2.268, 5.41, 9.286], [0.55, 8.521, 7.909], [3.287, 7.323, 8.922], [10.392, 5.517, 8.208], [7.155, 5.721, 9.211], [10.239, 9.355, 9.116], [8.759, 8.326, 8.463], [6.583, 0.08, 7.96], [5.651, 4.57, 8.308], [3.013, 10.133, 9.358], [1.578, 2.387, 8.209], [2.94, 1.229, 8.883], [10.022, 0.361, 8.546], [4.233, 4.6, 9.668], [4.462, 1.679, 9.911], [8.922, 3.266, 9.2], [8.661, 4.964, 8.451], [7.116, 7.561, 9.123], [6.565, 1.274, 9.582], [4.098, 8.594, 10.159], [9.214, 0.384, 11.837], [1.372, 2.637, 12.267], [10.788, 2.191, 9.517], [4.781, 3.278, 10.8], [8.254, 7.915, 11.478], [1.613, 1.356, 10.662], [10.187, 6.69, 12.963], [8.417, 3.367, 11.013], [7.562, 0.008, 10.906], [0.979, 4.067, 10.583], [10.153, 8.443, 12.285], [9.774, 2.169, 11.524], [1.843, 10.263, 11.051], [6.633, 2.941, 10.988], [5.991, 8.564, 10.188], [9.071, 5.02, 11.391], [10.763, 9.638, 10.892], [8.391, 6.37, 12.488], [7.005, 9.28, 11.589], [0.119, 5.398, 11.715], [1.11, 6.649, 10.68], [0.771, 4.398, 13.206], [0.373, 4.552, 14.071], [3.845, 3.422, 12.787], [5.909, 9.708, 13.365], [9.183, -0.704, 13.816], [6.75, 5.739, 13.68], [1.38, 0.9, 13.884], [13.756, 8.612, 12.191], [1.659, 7.277, 11.189]], "held_atoms": [0, 1, 2, 3, 4, 5, 6, 7, 8, 9, 10, 11, 12, 13, 14, 15, 16, 17, 18, 19, 20, 21, 22, 23, 24, 25, 26, 27, 28, 29, 30, 31, 32, 33, 34, 35, 36, 37, 38, 39, 40, 41, 42, 43, 44, 45, 46, 47, 48], "kicked_atoms": [70, 96], "direction_of_the_kick": [0, 0, 1], "moves_of_over_0.2_Å_by_the_end_of_the_trial_at_12.62_eV": {"O 59": [-0.05, -0.04, 0.46], "O 64": [0.09, 0.2, 0.22], "Zn 68": [-0.05, 0.23, 0.17], "Zn 69": [-0.24, -0.12, 0.25], "In 70": [-0.06, -1.06, 4.54], "In 71": [0.07, 0.41, 0.58], "O 73": [0.13, -0.02, 0.29], "O 74": [-0.07, -0.29, 2.07], "O 75": [0.23, -0.09, 0.19], "O 78": [0.2, 0.28, 0.16], "Zn 79": [0.27, -0.06, 0.0], "O 80": [-0.23, -0.07, 0.14], "Zn 81": [-0.11, -0.12, 0.95], "O 82": [-0.07, 0.09, -0.18], "O 84": [0.01, -0.05, 0.33], "Ga 86": [0.14, 0.01, 0.3], "Ga 87": [-0.01, -0.18, 0.14], "O 89": [-0.28, 0.15, -0.19], "O 90": [-0.7, -1.36, 2.9], "H 91": [-0.05, -0.8, 2.66], "Cl 92": [-0.06, -0.15, 0.16], "Cl 93": [0.13, -0.03, 0.18], "Cl 94": [0.45, -0.07, 0.12], "Cl 95": [0.26, -0.11, 0.33], "Cl 96": [0.31, 2.32, 4.83], "Cl 97": [0.1, -0.33, 0.27], "H 98": [-0.24, 0.19, -0.3]}}, "run_times": ["r²SCAN relaxation in VASP (99 atoms): 1,787 s on 16 vCPUs (Intel Xeon).", "single point in VASP (r²SCAN), 7 runs (95 to 99 atoms): 264 to 2,137 s each on 16 vCPUs (AMD EPYC).", "single points of a free atom or molecule in VASP, in several spin states (r²SCAN), 4 runs (2 to 4 atoms): 54 to 113 s each on 16 vCPUs (AMD EPYC).", "a leg of a r²SCAN trajectory in VASP, 45 runs (99 atoms): 1,375 to 12,879 s each on 16 vCPUs (AMD EPYC, Intel Xeon).", "single points in VASP (r²SCAN, r²SCAN+rVV10, PBEsol, RPBE), 2 runs (97 to 99 atoms): 430 to 1,179 s each on 16 vCPUs (AMD EPYC, Intel Xeon).", "single points of a free atom or molecule in VASP, in several spin states (r²SCAN, r²SCAN+rVV10, PBEsol, RPBE) (2 atoms): 98 s on 16 vCPUs (AMD EPYC).", "r²SCAN single point in VASP, with Bader's charges by critic2 (99 atoms): 218 s on 16 vCPUs (AMD EPYC).", "single points in VASP (r²SCAN, HSE06), 2 runs (97 to 99 atoms): 1,427 to 2,753 s each on 16 vCPUs (AMD EPYC).", "single points of a free atom or molecule in VASP, in several spin states (r²SCAN, HSE06) (2 atoms): 74 s on 16 vCPUs (AMD EPYC)."]}